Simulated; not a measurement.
{"formula": "La3RhSn", "space_group": "Pnma", "property": "Bader charges", "method": {"name": "r²SCAN, with Bader's analysis of the density", "program": "our DFT code", "known_error": "In our tests on over 100 crystals, our DFT code's and VASP's mean charges of an element differed by 0.01 e in the median, and by about 0.3 e at most, in perchlorates, where our DFT code's match a calculation with all the electrons."}, "notes": ["Sites are numbered by element in the order of the structure's list, and are given only where an element's atoms differ by 0.05 e or more.", "A Bader charge is not an oxidation state: in a salt it's usually smaller, and in an alloy it also counts how the atoms share the space.", "Our own script averages the atoms' charges, and gives any maximum of the density on a bond between two like atoms of a non-metal or metalloid to those atoms.", "Electrons between the atoms, as in an electride, count as an atom's unless the density has a maximum there.", "The values leave out spin–orbit coupling."], "values": {"mean_charges_e": {"La": 1.22, "Rh": -1.84, "Sn": -1.83}, "charges_of_unlike_sites_e": {"La1": 1.22, "La2": 1.17, "La3": 1.29}, "mean_basin_volumes_Å3": {"La": 26.1, "Rh": 31.9, "Sn": 43.4}}, "structure": {"cell": {"a": 8.469, "b": 4.737, "c": 15.312}, "sites": [["La", "4c", 0.0274, 0.25, 0.1068], ["La", "4c", 0.1439, 0.25, 0.5091], ["La", "4c", 0.3092, 0.25, 0.7868], ["Rh", "4c", 0.1699, 0.25, 0.9396], ["Sn", "4c", 0.4113, 0.25, 0.1752]], "relaxed_in": "r²SCAN", "starting_structure": "a calculated one from the Alexandria database"}, "ground_state": {"method": "r²SCAN", "program": "our DFT code", "energy_above_hull_meV_per_atom": 4, "magnetic_order": "none"}, "run_times": {"this_property": ["Our DFT code, r²SCAN single point with Bader charges (20 atoms, 162 k-points): 40 s on 16 vCPUs (Intel Xeon)."]}}